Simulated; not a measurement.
{"formula": "CoNi7", "space_group": "P-6m2", "property": "relaxed structure and formation energy", "method": {"name": "r²SCAN", "program": "dft", "known_error": "On magnetic metals in our tests, it missed measured formation enthalpies by 0.08 eV per atom and volumes by 2% on average. Its competing phases and elements may have used one too. Put on one zero, their energies agreed within 0.13 meV per atom in nine of ten, but about one magnetic run in fifty ended in another state."}, "notes": ["A learned potential took the relaxation's first steps, and DFT finished it. No distortion of lower symmetry was looked for, except any that an order of spins or orbitals brings, so the crystal may be unstable against one.", "The hull is built from a list of measured and predicted phases of these elements, in the same method. Most of those were relaxed by a learned potential and then loosely by DFT, which in a few left the potential's cell as it was.", "In our tests the cohesive energies of 22 transition metals missed by 0.4 eV per atom on average, and a compound carries its elements' errors in proportion.", "The states at the Fermi level are averaged over about 0.1 eV.", "A label such as Ni1 counts that element's sites, in the structure's order.", "The formation energy is relative to ferromagnetic fcc Co (lower in r²SCAN than its usual form) and ferromagnetic fcc Ni.", "r²SCAN puts the magnetic metals Cr, Fe and Co too low in energy beside many of their compounds, so one that has been made can seem unstable, most of all where that element is among its competing phases. In our tests, the formation energies of CoSb, Co₂P, Zr₂Co, HfCo₂, FeGe, FeSi and Cr₃Si lay about 0.1 to 0.2 eV per atom above measured ones, but those of Pt's alloys with Cr or Fe (CrPt₃, FePt, FePt₃ and Fe₃Pt) lay about as far below.", "r²SCAN can give a metal moments that are too large, or that the real one lacks, and can choose the wrong order."], "caution": "Some of these results are doubtful; see the notes after them.", "values": {"formation_energy_eV_per_atom": 0.039, "energy_above_hull_meV_per_atom": 46, "cohesive_energy_eV_per_atom": 4.62, "band_gap_eV": 0.0, "states_at_fermi_level_per_eV_per_atom": 1.56, "unenhanced_sommerfeld_coefficient_mJ_per_K2_per_mol_of_atoms": 3.68, "density_g_per_cm3": 9.24, "volume_Å3_per_atom": 10.55, "magnetic_order": "ferromagnetic", "kind_of_order_is_decided_in_this_method": true, "net_moment_μB_per_formula_unit": 7.06, "dimensions_of_bonding": 3, "is_polar": false, "nearest_neighbours_Å": {"Co–Ni": 2.46, "Ni–Ni": 2.46}, "neighbours": {"Co": "12 Ni (6 at 2.46 and 6 at 2.47 Å) [anticuboctahedron]", "Ni1": "12 Ni (6 at 2.46 and 6 at 2.47 Å) [anticuboctahedron]", "Ni2": "10 Ni (4 at 2.46 and 6 at 2.47 Å) and 2 Co at 2.46 Å [anticuboctahedron]", "Ni3": "10 Ni (6 at 2.46 and 4 at 2.47 Å) and 2 Co at 2.47 Å [anticuboctahedron]"}, "lowest_mixture_of_other_formulas": [{"formula": "CoNi8", "space_group": "I4/mmm", "share_of_atoms": 0.964, "formation_energy_eV_per_atom": -0.007, "structure_is_from": "Alexandria"}, {"formula": "CoNi", "space_group": "Pmma", "share_of_atoms": 0.036, "formation_energy_eV_per_atom": -0.024, "structure_is_from": "our own calculations"}], "energy_above_that_mixture_meV_per_atom": 46}, "structure": {"cell": {"a": 4.915, "c": 4.034}, "sites": [["Co", "1a", 0, 0, 0], ["Ni", "1d", "1/3", "2/3", 0.5], ["Ni", "3j", 0.4999, 0.5001, 0], ["Ni", "3k", 0.8335, 0.1665, 0.5]], "relaxed_in": "r²SCAN", "before_relaxation": {"source": "a calculated one from the Alexandria database", "space_group": "P-6m2", "cell": {"a": 4.981, "c": 4.064}, "sites": [["Co", "1a", 0, 0, 0], ["Ni", "1d", "1/3", "2/3", 0.5], ["Ni", "3j", 0.5, 0.5, 0], ["Ni", "3k", 0.8337, 0.1663, 0.5]]}}, "notes_on_the_results": {"notes": ["Another structure of this formula, one from Alexandria in space group Fm-3m, lies 35 meV per atom below the crystal. That structure has a formation energy of 0.004 eV per atom and 10.6 Å³ per atom, and is listed with 8 atoms in its primitive cell. On its own mesh of k-points, that structure's gap is zero in r²SCAN."]}, "run_times": {"relaxation_and_ground_state": ["The learned potential PET-OMat, first guess at the structure, which DFT may not use (8 atoms): 7 s on 4 vCPUs (Intel Xeon).", "r²SCAN single point, 5 runs (8 atoms): from 13 s (640 k-points, light settings) to 57 s (1,200 k-points, spin-polarised) on 4 vCPUs (AMD EPYC), summing to 2.2 min.", "r²SCAN single point, 3 runs (16 atoms, spin-polarised): from 15 s (320 k-points, light settings) to 34 s (600 k-points) on 16 vCPUs (AMD EPYC), summing to 80 s.", "r²SCAN relaxation, 3 runs (spin-polarised, 6 steps): from 27 s (8 atoms, 576 k-points) to 41 s (16 atoms, 252 k-points) on 16 vCPUs, summing to 1.8 min.", "r²SCAN single point, 6 runs (8 atoms, 640 k-points, spin-polarised, light settings): 78 s to 6.0 min each on 4 vCPUs (AMD EPYC), summing to 25 min.", "r²SCAN single point, 4 runs (16 atoms, 320 k-points, spin-polarised, light settings): 34 s to 6.5 min each on 16 vCPUs (AMD EPYC), summing to 12 min.", "r²SCAN single point with band energies (8 atoms, 1,200 k-points, bands at 224 k-points, spin-polarised): 28 s on 16 vCPUs (AMD EPYC).", "Together these used 6.1 vCPU-hours."]}}